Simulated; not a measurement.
{"formula": "PrOs2B2", "space_group": "Fddd", "property": "shifts of the vibrations at Γ with pressure", "method": {"name": "harmonic modes at Γ, from force constants by perturbation theory in r²SCAN, in cells with 2% less and more volume, with the shape and atoms relaxed", "program": "Our DFT code, with our own scripts for the modes and their slopes", "known_error": "In our only test on a metal, Sb, the slope was nearly twice the measured one, while in 14 insulators without moments, half of 62 measured slopes, all under 10 cm⁻¹ per GPa, were met within 0.4."}, "notes": ["A Grüneisen parameter is −d ln ν/d ln V, and a slope is that times the frequency over the bulk modulus, both at zero pressure and 0 K.", "In our tests, two codes' Grüneisen parameters differed by up to 0.15 for lines above 170 cm⁻¹, and mostly by up to 0.4 for those from 90 to 150, and none under 90 was compared. For a line near 90 cm⁻¹ that pressure softens fast, they were −5.9 and −4.4.", "In our tests on 20 non-magnetic metals in r²SCAN, 1.5 times the k-points along each axis changed the highest line's Grüneisen parameter by 3% or less in 18, and by 10 and 14% in the other two.", "The k-points can move a metal's low modes far: in our tests a denser mesh raised one by half in one metal, and made a large imaginary one real in another.", "Our tests of these vibrations against measurement had no crystal with a partly filled 4f shell in the core.", "The values leave out spin–orbit coupling.", "The remaining notes are on the crystal's structure and ground state.", "Pr is calculated as trivalent, with its 4f electrons held in the core, so their moment and levels are left out. Its PAW file is pslibrary's, regenerated with an added f projector that was set by agreement with VASP.", "The ground state's values with spin–orbit coupling are our DFT code's without it, plus the changes that VASP finds in r²SCAN, since our DFT code can't add it with our PAW files that hold 4f electrons in the core."], "caution": "Some of these results are doubtful; see the notes after them.", "values": {"highest_mode_slope_cm-1_per_GPa": 6.7, "highest_mode_gruneisen_parameter": 1.72, "least_gruneisen_parameter_of_modes_from_50_cm-1": -0.8, "modes": [{"frequency_cm-1": 57, "symmetry": "B3u", "allowed_in": "infrared", "gruneisen_parameter": -0.8, "slope_cm-1_per_GPa": -0.2, "kinetic_energy_and_motion": "Os 76%, Pr 22%"}, {"frequency_cm-1": 80, "symmetry": "B1u", "allowed_in": "infrared", "gruneisen_parameter": 2.3, "slope_cm-1_per_GPa": 0.9, "kinetic_energy_and_motion": "Pr 73%, Os 26%"}, {"frequency_cm-1": 109, "symmetry": "B1g", "allowed_in": "Raman", "gruneisen_parameter": 1.2, "slope_cm-1_per_GPa": 0.7, "kinetic_energy_and_motion": "Pr 98%"}, {"frequency_cm-1": 112, "symmetry": "B3g", "allowed_in": "Raman", "gruneisen_parameter": 1.3, "slope_cm-1_per_GPa": 0.7, "kinetic_energy_and_motion": "Pr 66%, Os 33%"}, {"frequency_cm-1": 121, "symmetry": "B2u", "allowed_in": "infrared", "gruneisen_parameter": 2.7, "slope_cm-1_per_GPa": 1.6, "kinetic_energy_and_motion": "Pr 68%, Os 31%"}, {"frequency_cm-1": 131, "symmetry": "B1g", "allowed_in": "Raman", "gruneisen_parameter": 0.4, "slope_cm-1_per_GPa": 0.2, "kinetic_energy_and_motion": "Os 97%"}, {"frequency_cm-1": 132, "symmetry": "B3g", "allowed_in": "Raman", "gruneisen_parameter": 0.7, "slope_cm-1_per_GPa": 0.4, "kinetic_energy_and_motion": "Os 68%, Pr 29%"}, {"frequency_cm-1": 133, "symmetry": "B2g", "allowed_in": "Raman", "gruneisen_parameter": 0.9, "slope_cm-1_per_GPa": 0.6, "kinetic_energy_and_motion": "Pr 57%, Os 43%"}, {"frequency_cm-1": 137, "symmetry": "B3u", "allowed_in": "infrared", "gruneisen_parameter": 1.8, "slope_cm-1_per_GPa": 1.2, "kinetic_energy_and_motion": "Pr 52%, Os 47%"}, {"frequency_cm-1": 147, "symmetry": "B2g", "allowed_in": "Raman", "gruneisen_parameter": 1.4, "slope_cm-1_per_GPa": 1.0, "kinetic_energy_and_motion": "Os 55%, Pr 43%"}, {"frequency_cm-1": 181, "symmetry": "B2u", "allowed_in": "infrared", "gruneisen_parameter": 1.5, "slope_cm-1_per_GPa": 1.3, "kinetic_energy_and_motion": "Os 95%"}, {"frequency_cm-1": 187, "symmetry": "B3g", "allowed_in": "Raman", "gruneisen_parameter": 1.39, "slope_cm-1_per_GPa": 1.3, "kinetic_energy_and_motion": "Os 94%"}, {"frequency_cm-1": 191, "symmetry": "Ag", "allowed_in": "Raman", "gruneisen_parameter": 1.23, "slope_cm-1_per_GPa": 1.2, "kinetic_energy_and_motion": "Os 98%"}, {"frequency_cm-1": 200, "symmetry": "Au", "allowed_in": "neither Raman nor infrared", "gruneisen_parameter": 1.57, "slope_cm-1_per_GPa": 1.6, "kinetic_energy_and_motion": "Os 99%"}, {"frequency_cm-1": 220, "symmetry": "B2g", "allowed_in": "Raman", "gruneisen_parameter": 1.81, "slope_cm-1_per_GPa": 2.0, "kinetic_energy_and_motion": "Os 100%"}, {"frequency_cm-1": 373, "symmetry": "B3g", "allowed_in": "Raman", "gruneisen_parameter": 0.9, "slope_cm-1_per_GPa": 1.7, "kinetic_energy_and_motion": "B 97%"}, {"frequency_cm-1": 373, "symmetry": "B1g", "allowed_in": "Raman", "gruneisen_parameter": 1.1, "slope_cm-1_per_GPa": 2.0, "kinetic_energy_and_motion": "B 99%"}, {"frequency_cm-1": 398, "symmetry": "B1u", "allowed_in": "infrared", "gruneisen_parameter": 0.79, "slope_cm-1_per_GPa": 1.6, "kinetic_energy_and_motion": "B 98%"}, {"frequency_cm-1": 416, "symmetry": "B3u", "allowed_in": "infrared", "gruneisen_parameter": 0.77, "slope_cm-1_per_GPa": 1.6, "kinetic_energy_and_motion": "B 96%"}, {"frequency_cm-1": 515, "symmetry": "B2g", "allowed_in": "Raman", "gruneisen_parameter": 1.5, "slope_cm-1_per_GPa": 3.8, "kinetic_energy_and_motion": "B 98%; stretches Os–B"}, {"frequency_cm-1": 529, "symmetry": "B2u", "allowed_in": "infrared", "gruneisen_parameter": 1.46, "slope_cm-1_per_GPa": 3.8, "kinetic_energy_and_motion": "B 96%; stretches Os–B"}, {"frequency_cm-1": 544, "symmetry": "Ag", "allowed_in": "Raman", "gruneisen_parameter": 1.32, "slope_cm-1_per_GPa": 3.5, "kinetic_energy_and_motion": "B 98%; stretches Os–B"}, {"frequency_cm-1": 573, "symmetry": "Au", "allowed_in": "neither Raman nor infrared", "gruneisen_parameter": 1.21, "slope_cm-1_per_GPa": 3.4, "kinetic_energy_and_motion": "B 99%; stretches Os–B"}, {"frequency_cm-1": 699, "symmetry": "B1u", "allowed_in": "infrared", "gruneisen_parameter": 2.13, "slope_cm-1_per_GPa": 7.3, "kinetic_energy_and_motion": "B 97%; stretches Os–B"}, {"frequency_cm-1": 715, "symmetry": "B3g", "allowed_in": "Raman", "gruneisen_parameter": 1.99, "slope_cm-1_per_GPa": 7.0, "kinetic_energy_and_motion": "B 97%; stretches Os–B"}, {"frequency_cm-1": 719, "symmetry": "B3u", "allowed_in": "infrared", "gruneisen_parameter": 1.94, "slope_cm-1_per_GPa": 6.9, "kinetic_energy_and_motion": "B 97%; stretches Os–B"}, {"frequency_cm-1": 787, "symmetry": "B1g", "allowed_in": "Raman", "gruneisen_parameter": 1.72, "slope_cm-1_per_GPa": 6.7, "kinetic_energy_and_motion": "B 99%; stretches Os–B"}], "bulk_modulus_GPa": 203, "percent_change_of_axes_for_1_percent_of_volume": {"a": 0.25, "b": 0.31, "c": 0.43}}, "structure": {"origin_choice": 2, "cell": {"a": 6.591, "b": 9.169, "c": 10.071}, "sites": [["Pr", "8a", 0.125, 0.125, 0.125], ["Os", "16g", 0.125, 0.125, 0.4886], ["B", "16f", 0.125, 0.4414, 0.125]], "relaxed_in": "r²SCAN", "starting_structure": "a calculated one from the Materials Project"}, "ground_state": {"method": "r²SCAN", "program": "our DFT code", "energy_above_hull_meV_per_atom": 0, "magnetic_order_without_4f_moments": "none"}, "notes_on_the_results": {"notes": ["If it's really a metal, free electrons largely hide the infrared lines.", "A separate calculation of its harmonic spectrum, by frozen waves, found no imaginary mode at its own wavevectors."]}, "run_times": {"this_property": ["Our DFT code, r²SCAN relaxation in a fixed cell, 6 runs (10 atoms, 576 k-points): from 10 s (2 steps) to 26 s (4 steps) on 16 vCPUs (Intel Xeon), summing to 2.1 min.", "Our DFT code, r²SCAN DFPT Γ-point phonons with their ground state, 3 runs (10 atoms, 576 k-points): 10 to 15 min each on 16 vCPUs (Intel Xeon), summing to 36 min.", "Together these used 10 vCPU-hours."]}}